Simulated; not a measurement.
{"formula": "AgInF4", "space_group": "P2_1/c", "property": "spin–orbit splittings at the band edges", "method": {"name": "r²SCAN with spin–orbit coupling", "program": "dft", "known_error": "In our tests on 11 semiconductors with no atom heavier than tellurium, r²SCAN's split-off energies were typically 5% under the measured ones (in Carrier and Wei, arXiv:cond-mat/0403409), while its gaps are usually too narrow, and its spin splittings have had only one test against measurement (Sakano et al., arXiv:1205.3005)."}, "notes": ["The bands, and so the gap, were made self-consistent with spin–orbit coupling, with no atom moved.", "The crystal has an inversion, which with time reversal keeps every level twofold, so no band's spins are split.", "The remaining notes are on the crystal's structure and ground state.", "r²SCAN puts Cu's and Ag's filled d levels too high, so such a compound's gap is typically 1 to 2 eV too narrow, and can close."], "values": {"r²SCAN_gap_without_the_coupling_eV": 1.21, "r²SCAN_gap_with_the_coupling_eV": 1.16, "valence_top_at": "Γ", "conduction_bottom_at": "Γ", "valence_spin_splitting_meV": 0, "valence_spin_splitting_coefficient_α_eV_Å": 0, "conduction_spin_splitting_meV": 0, "conduction_spin_splitting_coefficient_α_eV_Å": 0}, "structure": {"cell": {"a": 5.882, "b": 5.336, "c": 5.649, "beta": 97.83}, "sites": [["Ag", "2a", 0, 0, 0], ["In", "2d", 0.5, 0, 0.5], ["F", "4e", 0.1866, 0.1479, 0.3856], ["F", "4e", 0.384, 0.6804, 0.2945]], "relaxed_in": "r²SCAN", "starting_structure": "a calculated one from the Open Quantum Materials Database"}, "ground_state": {"method": "r²SCAN", "program": "dft", "energy_above_hull_meV_per_atom": 18, "magnetic_order": "none"}, "notes_on_the_results": {"notes": ["Without the coupling, neither edge is a threefold level that lies clear of the other bands, so no split-off energy is given."]}, "run_times": {"this_property": ["r²SCAN+SOC single point with band energies (12 atoms, 48 k-points, with a search for the band edges over many further k-points): 10 s on 16 vCPUs (AMD EPYC)."]}}